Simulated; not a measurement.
{"formula": "Cs3TlMo2O8", "space_group": "P-3m1", "property": "effective masses", "method": {"name": "r²SCAN without spin–orbit coupling or phonons, as the bare bands' conductivity masses, averaged over each edge's carriers at 300 K", "program": "The DFT code and BoltzTraP2 26.3.1"}, "notes": ["A carrier's mass is the harmonic mean over directions.", "The distance to the next band is the least at one k-point, among the states within 0.1 eV of the edge.", "Spin–orbit coupling on its heavy atoms can change the masses markedly.", "The remaining notes are on the crystal's structure and ground state.", "In a wide-gap oxide of Ti, V, Nb, Ta, Mo or W, the gap in r²SCAN is typically 0 to 15% below the measured edge of absorption, by our tests.", "With spin–orbit coupling a gap in r²SCAN is usually too narrow, so it needn't be nearer the real one than the gap without."], "caution": "Some of these results are doubtful; see the notes after them.", "values": {"electron_mass_mₑ": 3.6, "electron_masses_by_direction_mₑ": {"in the ab plane": 2.9, "along c": 6.8}, "electron_density_of_states_mass_mₑ": 11, "effective_density_of_conduction_states_at_300_K_per_cm3": 9.5e+20, "conduction_bottom_at": "L", "distance_to_the_next_conduction_band_eV": 0.0, "hole_mass_mₑ": 4.4, "hole_masses_by_direction_mₑ": {"in the ab plane": 3.1, "along c": 25}, "hole_density_of_states_mass_mₑ": 5.9, "effective_density_of_valence_states_at_300_K_per_cm3": 3.6e+20, "valence_top_at": "H", "distance_to_the_next_valence_band_eV": 0.51}, "structure": {"cell": {"a": 6.525, "c": 8.471}, "sites": [["Cs", "1a", 0, 0, 0], ["Cs", "2d", "1/3", "2/3", 0.337], ["Tl", "1b", 0, 0, 0.5], ["Mo", "2d", "1/3", "2/3", 0.7901], ["O", "2d", "1/3", "2/3", 0.997], ["O", "6i", 0.1862, 0.8138, 0.716]], "relaxed_in": "r²SCAN", "starting_structure": "a calculated one from the Alexandria database"}, "ground_state": {"method": "r²SCAN", "program": "dft", "energy_above_hull_meV_per_atom": 3, "magnetic_order": "none"}, "notes_on_the_results": {"notes": ["With spin–orbit coupling the conduction bottom is at K, so the electrons' masses may differ from these."], "on_the_method": {"known_error": "We have no test on bands as narrow as its electrons' and holes', whose masses depend strongly on the functional, and whose real carriers often hop as small polarons."}}, "run_times": {"this_property": ["r²SCAN single point with band energies (14 atoms, 36 k-points, bands at 31 k-points): 11 s on 4 vCPUs (Intel Xeon).", "r²SCAN single point with band energies, 4 runs (14 atoms, 36 k-points): from 8 s (bands at 126 k-points) to 30 s (bands at 320 k-points) on 16 vCPUs, summing to 78 s.", "BoltzTraP2, band interpolation and Boltzmann transport (14 atoms, 5 bands, 314 irreducible k-points): 4 s on 4 vCPUs (AMD EPYC).", "Together these used 22 vCPU-minutes."]}}